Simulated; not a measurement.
{"formula": "Sr2Pt4Zn3Sn", "space_group": "P-4m2", "property": "Mössbauer parameters", "of": {"nucleus": "119Sn"}, "method": {"name": "r²SCAN", "program": "dft", "known_error": "In our tests its isomer shifts missed 27 measured ones by 0.12 mm/s on average, and its splittings were typically a quarter off, and too large for tin(II)."}, "notes": ["The parameters are for atoms at rest. Velocities are for the γ ray of 23.87 keV. The splitting has the sign of eQVzz, for the excited level's tabulated quadrupole moment Q of −132 mb (Stone, IAEA, INDC(NDS)-0833, 2021).", "The isomer shift is against CaSnO₃ or SnO₂, from the density at the nucleus by a straight line that is fitted to the measured shifts of 27 sites. How well it ranks similar crystals hasn't been tested.", "Spin–orbit coupling is left out, which can move the gradients at and beside Pt and Sn. In our tests it moved some heavy elements' by next to nothing, and Bi's in Bi₂Se₃ by over half."], "structure": {"cell": {"a": 4.345, "c": 10.734}, "sites": [["Sr", "2g", 0, 0.5, 0.2344], ["Pt", "1a", 0, 0, 0], ["Pt", "1b", 0.5, 0.5, 0], ["Pt", "2g", 0, 0.5, 0.6392], ["Zn", "1c", 0.5, 0.5, 0.5], ["Zn", "2g", 0, 0.5, 0.8752], ["Sn", "1d", 0, 0, 0.5]], "relaxed_in": "r²SCAN", "starting_structure": "a calculated one from the Alexandria database"}, "values": {"sites": {"Sn": {"isomer_shift_mm_per_s": 1.75, "quadrupole_splitting_mm_per_s": 0.41, "Vzz_1e21_V_per_m2": -4.95, "asymmetry": 0, "Vzz_axis": "along c"}}}, "ground_state": {"method": "r²SCAN", "program": "dft", "energy_above_hull_meV_per_atom": 38, "magnetic_order": "none"}, "notes_on_the_results": {"notes": ["By Löwdin's projections, Sn's valence shell holds 1.46 s and 2.95 p electrons, of which the p orbital along the axis of Vzz holds 0.97 electrons, and the two across it 0.99 each on average. These counts move charge from anions to cations, so they compare only between sites with like neighbours, and to about 0.03 electron. In our tests an imbalance of under 0.2 electron followed the gradient poorly. In a few test crystals an s electron was worth about +3.6 mm/s of shift, and a p electron −0.4."]}, "run_times": {"this_property": ["r²SCAN single point with electric field gradients, 2 runs (10 atoms): 16 s (968 k-points) and 28 s (1,960 k-points) on 16 vCPUs (AMD EPYC).", "r²SCAN single point (10 atoms, 432 k-points): 40 s on 4 vCPUs (AMD EPYC).", "Together these used 14 vCPU-minutes."]}}